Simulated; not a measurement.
{"what": "Modifying a surface, as before an etch: added HF, on α-quartz SiO₂(0001) with 9.7 geminal silanols per nm²", "coverage": "1 HF molecule in the cell, which is 0.7 per nm², or 1/7 for each (1×1) cell of the unreconstructed face", "series": "The coverage changes, through 1, 2, 4, 6 and 8 in the cell.", "method": "Plane-wave PAW DFT in our DFT code, with a smooth cutoff centred on 570 eV, a Γ-centred 2×2 mesh, a dipole correction, and Gaussian smearing of 0.02 eV, extrapolated to zero. Slabs and gases were relaxed in r²SCAN+rVV10. RPBE, rev-vdW-DF2 and HSE06 are single points on the r²SCAN+rVV10 structures and lattice, and of those only rev-vdW-DF2 has dispersion. The cell keeps the untreated lattice, so a modified layer can be strained. Energies have no zero-point, thermal or spin–orbit terms, and none is a barrier. Each slab's energy had a search for lower electronic states, spin-polarised ones included (a lighter one in HSE06). Each gas is the lowest of a few shapes, in each functional's own lowest spin, which needn't be the measured ground state.", "starting_surface": "H₂₈O₈₄Si₃₅, over 143.6 Å². The slab was cut from the bulk crystal, with five planes of Si. Its lowest layers are held at the bulk's places, and their cut bonds are capped with OH. Its top was annealed with the learned potential PET-MAD-S 1.6, and r²SCAN+rVV10 then chose among several forms.", "search": "Basin hopping with short anneals, on the learned potentials PET-MAD-XS and PET-MAD-S (1.6), which have no spin, tried 3,662 structures, with the added atoms on the surface, in its bonds and beneath it. The lowest structures with other added elements were also tried here, first on a learned potential. The surface's own atoms could move, but none was added or lost. A structure didn't count if a molecule had come off (but for a hydride that hydrogen bonds hold), if two like added atoms had bonded, if one lay among the held atoms, or if it stood over 6 Å above the starting top. DFT calculated 16 of them and relaxed 11, with PET-MAD-S choosing the optimiser's steps. The lowest in this cell needn't be the real surface's form, nor one that it can reach.", "known_errors": "This surface's values haven't been checked against measurements. On elemental metals, r²SCAN+rVV10 overbound 14 measured adatoms by a mean 12% of their bonds (0.41 eV), and RPBE erred by 5%. Against nine measured enthalpies of reactions among main-group gases, the bare electronic energies were off by a mean 2% (0.16 eV) in r²SCAN+rVV10, 8% in RPBE, 5% in rev-vdW-DF2 and 2% in HSE06. Against four of tungsten's fluorides, which also lack spin–orbit coupling, r²SCAN+rVV10 overbound by a mean 7% (0.9 eV). Removal energies haven't been checked against measurements, and aren't etch rates. They can jump by several eV between coverages, with how well the hole heals. Of about 1,600 whose remaining atoms another calculation also reached, a fifth were over 10% lower with the rest in its lowest known form. RPBE's removal energies can be far below the others'. In one test each on Si, TiN and HfO₂, relaxing the slabs in RPBE at its own volume raised them by 1, 5 and 19% (up to 0.65 eV), which closed under a fifth of that difference. A second search, twice as hard and from another seed, ended over 0.05 eV a cell above or below the first in 3 of 78 plain overlayers, and in 33 of 76 rebuilt layers. Those 33 differed by a median 3% of the mean reaction energy (0.04 eV), and four by over 10%. On the same structures and one k-point, VASP differed from our DFT code by a mean 0.7% in both 173 reaction energies (0.01 eV) and 100 removal energies (0.03 eV).", "lowest_structure_in_r²SCAN+rVV10": "The added atoms lie on the surface, and break none of its back bonds. Still whole: 0 of the 1 HF. Formed, and still on the surface: 1 H₂O.", "reaction_energies_eV (negative is downhill)": [{"reaction": "HF(g) → HF(surface, split or whole)", "mean_from_the_starting_surface": {"r²SCAN+rVV10": -0.73, "RPBE": -0.49, "rev-vdW-DF2": -0.63, "HSE06": -0.6}, "methods_on_its_sign": "they agree"}], "taking_off_an_atom": {"about": "The energy to take one atom of the surface into the gas, alone or with ligands from within 5 Å. PET-MAD-S ranked up to 12 unlike atoms that have enough within that reach, mostly with only their own and the nearest others, and DFT relaxed what the easiest of those left behind. That had no further search, so each value is an upper bound on its reaction's energy in this cell. A lone atom was taken from a modified site. Bonds and moves are net changes, since a like atom can drop into the hole. Only these products were tried.", "from_this_surface": [{"leaves_as": "H₂O(g)", "its_unpaired_electrons_in_r²SCAN+rVV10": 0, "energy_eV": {"r²SCAN+rVV10": 0.71, "RPBE": 0.34, "rev-vdW-DF2": 0.65, "HSE06": 0.54}, "methods_on_the_sign": "they agree", "its_ligands": "It had 2 of its 2 ligands already.", "atoms_tried": 12, "largest_move_of_the_rest_Å": 0.62}]}, "the_modified_layer": {"about": "All in r²SCAN+rVV10, as means over each group. For the surface's own atoms, two numbers are the values before and after the modification. Bonds are judged by distance. A back bond joins two of the starting surface's atoms, other than H and terminal groups, and counts as broken once it's 25% longer or another atom has gone into it. ICOHP (more negative for a stronger covalent bond, and not a bond energy) and the bond order ICOBI come from our DFT code's own, still provisional projection, and compare only between bonds of the same elements. Bader's charges are left out where their basins are in doubt. Löwdin's depend on the projection, and show only trends.", "added_atoms": [{"atoms": "1 F, bonded to 1 Si", "height_over_those_Å": 0.69, "Bader_charge_e": -0.87, "Löwdin_charge_e": -0.47, "F–Si": {"length_Å": 1.578, "ICOHP_eV": -8.98, "ICOBI": 0.66}}, {"atoms": "1 H, bonded to 1 O", "height_over_those_Å": 0.68, "Bader_charge_e": 0.59, "Löwdin_charge_e": 0.43, "H–O": {"length_Å": 0.96, "ICOHP_eV": -9.14, "ICOBI": 0.82}}], "lowest_and_highest_added_atom_over_the_starting_top_Å": [-0.38, 2.12], "mean_distance_to_the_nearest_like_added_atom_Å": {"H": 12.88, "F": 12.88}, "the_surface's_atoms": [{"atoms": "1 lifted O, bonded to 1 H of the added atoms", "rise_Å": 1.73, "Bader_charge_e": [-1.5, -1.2], "change_of_Löwdin_charge_e": 0.07}, {"atoms": "1 Si, bonded to 1 F of the added atoms", "rise_Å": -0.06, "Bader_charge_e": [3.35, 3.36], "change_of_Löwdin_charge_e": 0.07, "back_bonds_an_atom": {"before": 2.0, "kept": 2.0}, "kept_back_bonds": {"to": "O", "length_Å": [1.62, 1.607], "ICOHP_eV": [-8.92, -9.16], "ICOBI": [0.742, 0.769]}}], "broken_back_bonds_in_the_cell": 0, "held_by_hydrogen_bonds_alone": {"H₂O": 1}}, "levels_eV": {"about": "The edges are the highest filled and lowest empty levels on the mesh, from the vacuum over the top face. The whole slab's are often states of its untreated back. They are a thin slab's, which may be surface states, and aren't the bulk's ionisation energy or electron affinity.", "edges": {"r²SCAN+rVV10": {"before": {"whole_slab": [-8.36, -1.91]}, "after": {"whole_slab": [-8.08, -1.65]}}, "HSE06": {"before": {"whole_slab": [-9.29, -1.64]}, "after": {"whole_slab": [-9.0, -1.4]}}}, "rise_of_the_vacuum_level_over_the_held_atoms'_potential": {"r²SCAN+rVV10": -0.26, "RPBE": -0.25, "rev-vdW-DF2": -0.25, "HSE06": -0.26}}, "other_structures": {"others_that_r²SCAN+rVV10_relaxed_to_within_0.01_to_0.2_eV_a_cell": 3, "some_with_other_sites_or_bonds (which needn't be the next lowest)": [{"r²SCAN+rVV10_energy_above_this_one_eV_a_cell": 0.15, "added_atoms": "1 F bonded to 1 H; 1 H bonded to 1 F. Broken bonds of the surface's own: 0."}]}, "structure": {"about": "Relaxed in r²SCAN+rVV10, in Cartesian Å, and without its 77 deepest atoms.", "cell": [[12.878, 0.0, 0.0], [-6.439, 11.153, 0.0], [0.0, 0.0, 29.0]], "added": ["H 6.75 9.09 13.41", "F 4.65 10.75 10.91"], "others": ["O 6.48 9.71 12.73", "H 5.69 9.33 12.32", "H -5.36 10.84 11.94", "O 4.46 7.90 11.50", "O 1.74 0.18 11.41", "H 3.50 7.96 11.39", "O 0.66 4.95 11.31", "H -0.30 4.76 11.30", "H 8.81 1.64 11.29", "O -0.26 9.74 11.29", "O 5.26 3.34 11.28", "H -1.21 9.53 11.28", "O 8.92 6.54 11.28", "H 4.30 3.17 11.28", "O 9.77 1.84 11.27", "H 1.94 1.93 11.25", "H 7.97 6.34 11.22", "H 10.17 3.57 11.21", "H 0.99 6.73 11.18", "H 6.52 0.34 11.16", "H 5.71 5.08 11.14", "H -3.59 8.28 11.14", "O 2.32 2.80 11.02", "O -2.27 4.42 10.99", "O 1.40 7.59 10.97", "O 6.92 1.21 10.96", "O -3.16 9.14 10.95", "O 6.14 5.91 10.86", "Si -3.90 10.43 10.31", "Si 1.57 4.04 10.31", "Si 5.30 7.19 10.30", "Si -3.01 5.66 10.27", "Si 0.67 8.85 10.27", "Si 6.17 2.46 10.26", "Si 10.63 0.94 10.22", "O 6.50 8.15 9.80", "O -1.77 6.57 9.79", "O 2.81 4.94 9.79", "O -0.90 1.72 9.78", "O 7.42 3.36 9.78", "O 1.91 9.76 9.78", "O 3.77 0.17 9.77", "O -4.88 10.11 9.05", "O 4.31 6.91 9.05", "O 0.63 3.66 9.04", "O 8.96 5.29 8.98", "O -0.25 8.50 8.98", "O 5.26 2.11 8.96", "O 9.76 0.61 8.92", "Si 6.95 9.01 8.51", "Si 3.27 5.81 8.51", "Si -0.43 2.58 8.50", "Si -1.32 7.40 8.48", "Si 7.87 4.21 8.48", "Si 4.18 1.03 8.46", "Si 2.31 10.59 8.45", "O 5.65 9.69 7.84", "O -1.72 3.28 7.83", "O 2.87 1.72 7.83", "O 1.97 6.49 7.83", "O -2.62 8.09 7.81", "O 6.58 4.91 7.81", "O 7.43 0.09 7.81", "O 3.99 4.88 7.39", "O 7.67 8.09 7.39", "O 0.28 1.67 7.37", "O -0.62 6.46 7.37", "O 8.57 3.27 7.36", "O 3.05 9.67 7.36", "O 4.85 0.10 7.32"]}, "beyond_DFT": {"method": "The RPA is exact exchange and the random-phase approximation's correlation on PBEsol's orbitals, in our DFT code, as single points without spin on the r²SCAN+rVV10 structures, and rSE adds renormalised single excitations. The slabs have one shifted k-point, or 2×2 where that needed a large correction, and 10 Å or more of vacuum, and the response a cutoff of 200 eV, with our DFT code's own corrections for the mesh and that cutoff. A 2×2 mesh moved three such energies by at most 2%, and six with large corrections by 1 to 22% (about 0.02 eV at most). 400 eV moved three on Si(100) by about 1%. These values haven't been checked against measurements.", "k_mesh": "1×1", "reaction": "HF(g) → HF(surface, split or whole)", "mean_from_the_starting_surface_eV": {"RPA": -0.64, "RPA+rSE": -0.71}}, "second_code": {"method": "r²SCAN+rVV10 single points on the same structures, in our DFT code and in VASP (600 eV), in eV. Both use one k-point, so they compare the codes and aren't converged values.", "HF(g) → HF(surface, split or whole)": {"our DFT code": -0.73, "VASP": -0.72}, "taking off H₂O(g)": {"our DFT code": 0.71, "VASP": 0.72}}, "run_times": ["r²SCAN+rVV10 relaxation of the starting surface in our DFT code, with other functionals' single points (147 atoms): 411 s on 16 vCPUs (AMD EPYC).", "r²SCAN+rVV10 relaxations of a gas in our DFT code, with other functionals' single points, 2 runs (2 to 3 atoms): 800 to 1,851 s each on 8 vCPUs (AMD EPYC).", "relaxations with the treatment undone, on the learned potential PET-MAD-S (1.6): 53 s on 16 vCPUs (Intel Xeon).", "HSE06 single points in our DFT code, from r²SCAN+rVV10's states, 2 runs (147 to 149 atoms): 38 to 75 s each on one H200.", "basin hopping on the learned potentials PET-MAD-XS and PET-MAD-S (1.6), 2 runs (149 atoms): 1,683 to 1,981 s each on 16 vCPUs (AMD EPYC, Intel Xeon).", "r²SCAN+rVV10 relaxations of a coverage's candidates in our DFT code, with other functionals' single points (149 atoms): 1,985 s on 16 vCPUs (AMD EPYC).", "relaxations with a learned potential, and not DFT (149 atoms): 1 s on one shared H100.", "r²SCAN+rVV10 relaxations of the surfaces that products leave behind, in our DFT code, with other functionals' single points (146 atoms): 623 s on 16 vCPUs (AMD EPYC).", "single point with r²SCAN+rVV10 in our DFT code, 3 runs (146 to 149 atoms): 53 to 78 s each on 16 vCPUs (AMD EPYC).", "the RPA on PBEsol's orbitals, in our DFT code, 3 runs (2 to 149 atoms): 10 to 60 s each on one H200."]}